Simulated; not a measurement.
{"formula": "Ti3InC", "space_group": "Cmcm", "property": "orbital make-up of the electronic states", "method": {"name": "r²SCAN, with Löwdin's projections of the states", "program": "our DFT code", "known_error": "In our tests on 61 crystals, our DFT code and VASP agreed within 0.05 eV on a centre and 1 point on a share nine times in ten, but another choice of orbitals often changes a share by 10 to 60% of itself, and typically moves a centre by 0.1 eV, or by 0.3 for an early metal's d and 0.7 for a metal's p."}, "notes": ["Our DFT code projects the states on free atoms' orbitals, made orthogonal by Löwdin's method, and our own script averages over energy, so counts and shares are approximate.", "A shell's centre is the mean energy of the middle 80% of its filled states, over all its element's atoms, and its marks are the means around their 10% and 90% points. Its count includes its share of the bonds, so a formally empty shell has one too.", "Energies are from the Fermi level, and states are counted down to −17 eV. A shell may have gaps between its marks, so its centre is a mean and needn't be a level. Weight in a distant band can pull a mark far out, and the centre too.", "Densities of states are of both spins, and are converged to about 5%, except beside narrow peaks and in dips. Those at the Fermi level are averaged over about 0.1 eV, so beside a steep edge they take in its tail.", "The rest of the states lies in shells that aren't named, such as most elements' outer s, or in no orbital, as between the atoms. Most metals' empty p shells aren't projected on, so their neighbours' counts and shares take in part of that weight.", "These states are calculated without spin–orbit coupling, which would split In 5p."], "values": {"filled_shells": {"Ti 3d": {"electrons_per_atom": 2.8, "centre_eV": -1.81, "lower_mark_eV": -5.3, "upper_mark_eV": -0.3}, "In 5s": {"electrons_per_atom": 1.2, "centre_eV": -6.06, "lower_mark_eV": -7.6, "upper_mark_eV": -3.0}, "In 5p": {"electrons_per_atom": 2.6, "centre_eV": -2.31, "lower_mark_eV": -5.6, "upper_mark_eV": -0.9}, "C 2p": {"electrons_per_atom": 3.4, "centre_eV": -3.53, "lower_mark_eV": -4.7, "upper_mark_eV": -2.3}}, "states_at_the_fermi_level_per_eV_per_atom": 0.72, "mean_states_per_eV_per_atom_in_ranges_from_the_fermi_level": {"−1.5 to 0 eV": 0.76, "−0.3 to 0 eV": 0.72, "0 to 0.3 eV": 0.64, "0 to 1.5 eV": 0.75}, "shares_at_the_fermi_level_percent": {"Ti 3d": 87, "In 5p": 6, "C 2p": 2, "In 5s": 1, "the rest": 4}, "states_at_the_fermi_level_per_eV_per_atom_of_its_element": {"Ti 3d": 1.05, "In 5s": 0.023, "In 5p": 0.22, "C 2p": 0.055}}, "structure": {"cell": {"a": 3.146, "b": 11.36, "c": 8.645}, "sites": [["Ti", "4c", 0, 0.0249, 0.25], ["Ti", "8f", 0, 0.3805, 0.0344], ["In", "4c", 0, 0.7459, 0.25], ["C", "4a", 0, 0, 0]], "relaxed_in": "r²SCAN", "starting_structure": "a calculated one from the Alexandria database"}, "ground_state": {"method": "r²SCAN", "program": "our DFT code", "energy_above_hull_meV_per_atom": 35, "magnetic_order": "none"}, "notes_on_the_results": {"notes": ["Within 1.5 eV of the Fermi level the density of states, per eV and atom and averaged over about 0.1 eV, is highest (1.01) at −1.15 eV. It stays above half of that from −2.03 to −0.43 eV, which reaches beyond those 1.5 eV. Within 1.5 eV of the Fermi level it is lowest (0.50) at −0.40 eV.", "The remaining notes are on the crystal's structure and ground state.", "The crystal lies 35 meV per atom above another structure of this formula, one from the Materials Project in space group Pm-3m."]}, "run_times": {"this_property": ["Our DFT code, r²SCAN single point with density of states (10 atoms, 576 k-points, 3,872-point k-mesh for the density of states): 64 s on 16 vCPUs (Intel Xeon)."]}}